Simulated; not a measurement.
{"formula": "SrAgScTe3", "space_group": "Pnma", "property": "point defect", "of": {"defect": "Sc vacancy"}, "method": {"name": "r²SCAN+rVV10 supercell at one k-point, searched from several starting structures in PBEsol, corrected for its size, and set against HSE06's band edges", "program": "VASP 6.6.1, with our DFT code for the band edges and the permittivity, and pydefect 0.10.1 for the correction", "known_error": "This sort of defect wasn't checked systematically, but donors' levels deeper than 0.1 eV were 0.4 eV from measured ones on average, and anion vacancies' 0.6 eV, and localised holes were up to 0.8 eV too deep; formation energies were 0.5 eV off for Schottky and Frenkel pairs, nearly all in halides, and a like calculation of neutral oxygen vacancies was 0.8 eV off."}, "notes": ["Charges from +1 to −3 were calculated, in a supercell of 72 atoms whose images lie 11.3 Å apart. There, at one mean-value k-point, away from Γ, VASP relaxed 31 defect structures with PBEsol, and then, with r²SCAN+rVV10, the best at each charge that the defect held. A relaxation stops, often at its first step in the second functional, once it is predicted to gain under 4 meV more in the first or 8 meV in the second, and that gain is counted. One that runs out of steps may have up to 50 meV left. The size correction (after Kumagai and Oba) uses a static permittivity taken as 14.7 to 19.1 by axis. In our DFT code's perturbation theory with r²SCAN a polar vibration is too near zero in frequency to fix the permittivity, and that vibration is taken as real and very soft.", "At a charge of −1 or above, the vacancy's holes can bond the anions around it in many ways. So further starting structures brought those anions together, or moved one towards the empty site. The most promising new structures, if any, were also relaxed in r²SCAN+rVV10, and count where it finds them clearly lower. A still lower one isn't ruled out.", "The remaining notes are on the crystal's structure and ground state.", "r²SCAN+rVV10 puts Cu's and Ag's filled d levels too high, so such a compound's gap is typically 0.6 to 1.1 eV too narrow, and can close.", "With spin–orbit coupling a gap in r²SCAN+rVV10 is usually too narrow, so it needn't be nearer the real one than the gap without."], "caution": "Some of these results are doubtful; see the notes after them.", "structure": {"cell": {"a": 14.368, "b": 4.301, "c": 11.276}, "sites": [["Ag", "4c", 0.0075, 0.25, 0.0859], ["Sr", "4c", 0.2756, 0.25, 0.5511], ["Sc", "4c", 0.4871, 0.25, 0.8296], ["Te", "4c", 0.1172, 0.25, 0.8683], ["Te", "4c", 0.1451, 0.25, 0.2616], ["Te", "4c", 0.3987, 0.25, 0.0643]], "relaxed_in": "r²SCAN+rVV10", "starting_structure": "a calculated one from the Open Quantum Materials Database"}, "values": {"host_band_gap_eV": 1.15, "stable_charges": [1, -2, -3], "further_charges_may_be_stable": true, "transition_levels": [{"charges": "+1/-2", "above_valence_band_eV": 0.07, "below_conduction_band_eV": 1.07}, {"charges": "-2/-3", "above_valence_band_eV": 0.38, "below_conduction_band_eV": 0.76}], "formation_energy_with_fermi_level_at_valence_band_top_eV": {"+1": 2.08, "-1": 2.23, "-2": 2.29, "-3": 2.67}, "formation_energy_with_fermi_level_in_mid_gap_eV": 0.95, "growth_for_these_energies": {"favours_the_defect": "most", "chemical_potentials_from_elements_at_0_K_eV": {"Sc": -3.7}, "in_equilibrium_with": ["elemental Te", "solid Ag₂Te from the Materials Project", "solid SrTe from the Materials Project"]}, "opposite_growth": {"chemical_potentials_from_elements_at_0_K_eV": {"Sc": -3.04}, "in_equilibrium_with": ["elemental Ag", "solid SrTe from the Materials Project", "solid SrSc₂Te₄ from the Materials Project"], "adds_to_formation_energy_eV": 0.66}, "unpaired_electrons": {"+1": 0, "-2": 1, "-3": 0}}, "ground_state": {"method": "r²SCAN+rVV10", "program": "our DFT code", "energy_above_hull_meV_per_atom": 0, "magnetic_order": "none"}, "notes_on_the_results": {"notes": ["Aligned by the mean electrostatic potential, HSE06's valence-band top lies 0.22 eV below r²SCAN+rVV10's, and its conduction-band bottom 0.20 eV above r²SCAN+rVV10's, whose gap is 0.72 eV with the supercell's settings. These values leave out spin–orbit coupling, which narrows the ground state's gap by 0.16 eV. Unless it is said below, a deep level stays put while those edges move, so its depth changes by that edge's shift.", "The level (+1/−2) is where those two charges cross, but the charge 0 may be stable between them, since its hole might trap itself in so polar a crystal, and no distortion that would trap it was calculated. The charge of +1 may not be stable at all, since the state at a charge of 0 may lie lower. At the level (−2/−3) the hole is localised on a single Te (one with 2 Sc and 2 Sr neighbours), though it is at the point of spreading. Its energy is taken from the orbital that it empties, in the distorted cell with that orbital filled, since r²SCAN would spread it out, and moves with the valence-band top from r²SCAN to HSE06. In our tests holes that spread this far over their neighbours came out 0.2 to 0.3 eV too deep in a cell of the usual size.", "At a charge of −3, its 6 nearest Te (at first 2.91 to 2.97 Å away) move about 0.05 Å outwards, and its 2 nearest Ag (at first 3.49 Å away) move about 0.1 Å inwards. At a charge of +1, one Te atom nearby moves 2.3 Å, into the empty site, and then has 4 Te at 2.89 to 3.11 Å. At a charge of −2 the defect has the localised hole. 42% of its orbital is on one Te. The Te's 2 bonds to Sc, of 2.87 Å, lengthen by between 0.15 and 0.20 Å, and its 2 bonds to Sr, of 3.23 Å, lengthen by between 0.10 and 0.14 Å.", "At a charge of −1 it or the atoms near it can rearrange, but the best such structure that was found misses being stable by 0.01 eV where it comes nearest: its 6 nearest Te (at first 2.91 to 2.97 Å away) move by up to 0.2 Å outwards and 0.5 Å inwards, and its 2 nearest Ag (at first 3.49 Å away) move about 0.15 Å inwards, and two Te have formed a bond of 2.86 Å.", "The following capture's numbers are only for information, and aren't settled, since the carrier is loosely trapped, and in GaN such a one's emission came out 0.8 eV too low. At a charge of −2 the defect can capture an electron from the conduction-band bottom, which frees 0.77 eV. The atoms then move, by 2.9 amu^½ Å in mass-weighted distance, and give 0.43 eV to phonons, so the emission peaks at 0.34 eV. Of that relaxation, 0.12 eV is the correction for the cell's size, mostly for the ions' polarisation beyond it. The motion and its forces are only those within the cell. By the forces that set off that motion, the phonons' mean energy is 22 meV, and so the Huang–Rhys factor is 20. That makes the band 0.23 eV wide at half its height in the cold, and 0.36 eV at 300 K. The two states' parabolas cross 0.07 eV up, which is the classical barrier to capture without light. Any error in HSE06's gap passes into these energies.", "These further numbers aren't settled. By r²SCAN+rVV10's own states, at +1, 0, −1, −2 and −3, without the trapped one, (0/−1) lies 0.10 eV inside the valence band, and (+1/−1) lies 0.08 eV above the valence-band top. A carrier in a wide orbital is counted from its band edge there, and moves with it from r²SCAN to HSE06. The energy of so spread a hole depends on the cell. At its one k-point, the perfect crystal's highest filled level lies 0.29 eV below the valence-band top.", "Whether the perfect crystal traps a hole as deeply isn't known.", "With the Fermi level less than 0.25 eV below the conduction-band bottom its energy is below zero, so it would form until it had pushed the Fermi level back.", "The level (+1/−2) lies so near the valence-band top that the charge +1 may not be stable. At a charge of +1 it has in effect become Te on Sc's site beside a vacancy of Te. No barrier to that change was calculated, so a plain vacancy may persist, with other levels. Only the nearest neighbours are listed, so longer bonds may be left out.", "The remaining notes are on the crystal's structure and ground state.", "The ground state's band edges weren't searched for again with spin–orbit coupling, so its gap with that may be too wide."]}, "run_times": {"this_property": ["Our DFT code, r²SCAN single point (24 atoms, 12 k-points): 25 s on 4 vCPUs (AMD EPYC).", "Our DFT code, r²SCAN single point (24 atoms, 56 k-points): 16 s on 16 vCPUs (AMD EPYC).", "Our DFT code, r²SCAN single point with band energies, 2 runs (24 atoms, 40 k-points): 15 s (bands at 4 k-points) and 51 s (bands at 64 k-points) on 16 vCPUs (AMD EPYC).", "Our DFT code, r²SCAN single point with band energies (24 atoms, 32 k-points, bands at 4 k-points): 75 s on 4 vCPUs (Intel Xeon).", "Our DFT code, HSE06 single point, 2 runs (24 atoms, 12 k-points): 2.7 to 2.9 min each on 32 vCPUs (Intel Xeon).", "Our DFT code, r²SCAN DFPT Γ-point phonons, permittivity and Born charges with their ground state (24 atoms, 56 k-points, 240-point k-mesh for the density and further k-points of its own for the field's response): 22 min on 16 vCPUs (Intel Xeon).", "pydefect, finite-size charge corrections, 40 runs: 2 to 4 s each on 4 vCPUs (AMD EPYC), summing to 1.9 min.", "Its runs, timed or not, include those on the perfect crystal, and any on an element, but not those behind its hull of competing phases."]}}